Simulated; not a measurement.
{"formula": "CuInZrS3", "space_group": "Cmcm", "property": "Seebeck coefficient against doping and temperature", "of": {"carriers": "holes"}, "method": {"name": "Boltzmann equation at a constant relaxation time, on r²SCAN's bands with spin–orbit coupling", "program": "The DFT code and BoltzTraP2 26.3.1", "known_error": "In our tests on 18 doped crystals with gaps under 1 eV in r²SCAN, it missed 76 measured coefficients by 24 μV/K in the median, and nine in ten by under 100. Our checks add no k-points between the lines that a note describes, so a value can occasionally be off by several times what they show, above all where many bands cross near an edge, as in a supercell."}, "notes": ["The undoped values hang on the gap, and the coefficient above all on the assumption that electrons and holes have the same relaxation time. At 300 K they hold only for a perfect crystal, since a real one's defects can outnumber so few carriers.", "Each mass is that of one parabolic band with as many holes and the same conductivity or Seebeck coefficient. Those are of the holes alone, and count the undoped crystal's own among them.", "The values without an axis are for grains of all orientations side by side.", "While one sign of carrier conducts, the coefficient depends on how the relaxation time changes with energy, and not on its length. The second set of values has scattering in proportion to the density of states, which in doped crystals missed measurements by more, nearly always falling short, and sometimes had the wrong sign.", "The highest power factor is sought among the dopings of 10¹⁷ to 10²¹ per cm³ that give the coefficient the carriers' own sign, and leave the Fermi level within 0.5 eV of the gap.", "Doping only moves the Fermi level in the static crystal's bands, which is crude at 10²¹ per cm³. Phonon drag and polarons are left out, and whether the crystal can be so doped or so heated isn't calculated.", "The remaining notes are on the crystal's structure and ground state.", "r²SCAN puts Cu's and Ag's filled d levels too high, so such a compound's gap is typically 0.6 to 1.1 eV too narrow, and can close."], "caution": "Some of these results are doubtful; see the notes after them.", "values": {"net_doping_per_cm3": [1e+18, 1e+19, 1e+20, 1e+21], "seebeck_coefficient_microvolt_per_K": {"300 K": [486, 294, 125, 38], "600 K": [569, 391, 204, 77], "900 K": [118, 393, 264, 114]}, "seebeck_coefficient_with_scattering_by_density_of_states_microvolt_per_K": {"300 K": [381, 199, 78, -20], "600 K": [498, 311, 135, 2], "900 K": [257, 344, 183, 33]}, "seebeck_coefficient_by_axis_microvolt_per_K": {"a": {"300 K": [496, 305, 143, 74], "600 K": [540, 431, 248, 125], "900 K": [-261, 303, 321, 162]}, "b": {"300 K": [473, 282, 122, -5], "600 K": [569, 375, 186, 22], "900 K": [453, 412, 229, 58]}, "c": {"300 K": [496, 301, 122, 41], "600 K": [581, 390, 201, 75], "900 K": [438, 435, 259, 107]}}, "conductivity_over_relaxation_time_1e18_per_ohm_m_s": {"300 K": [0.054, 0.53, 4.7, 29], "600 K": [0.045, 0.44, 4.1, 27], "900 K": [0.18, 0.4, 3.4, 25]}, "conductivity_over_relaxation_time_by_axis_1e18_per_ohm_m_s": {"a": {"300 K": [0.024, 0.24, 2.3, 25], "600 K": [0.025, 0.23, 2.4, 26], "900 K": [0.25, 0.31, 2.4, 25]}, "b": {"300 K": [0.071, 0.68, 5.7, 25], "600 K": [0.053, 0.52, 4.7, 21], "900 K": [0.13, 0.4, 3.5, 18]}, "c": {"300 K": [0.068, 0.68, 6.2, 35], "600 K": [0.057, 0.56, 5.2, 33], "900 K": [0.16, 0.48, 4.3, 30]}}, "undoped_seebeck_coefficient_microvolt_per_K": {"300 K": 241, "600 K": 79, "900 K": 24}, "undoped_seebeck_coefficient_with_scattering_by_density_of_states_microvolt_per_K": {"300 K": 701, "600 K": 350, "900 K": 201}, "undoped_seebeck_coefficient_by_axis_microvolt_per_K": {"a": {"300 K": -832, "600 K": -492, "900 K": -340}, "b": {"300 K": 1133, "600 K": 628, "900 K": 440}, "c": {"300 K": 803, "600 K": 533, "900 K": 409}}, "undoped_conductivity_over_relaxation_time_1e18_per_ohm_m_s": {"300 K": 3.5e-06, "600 K": 0.0097, "900 K": 0.17}, "undoped_conductivity_over_relaxation_time_by_axis_1e18_per_ohm_m_s": {"a": {"300 K": 4.2e-06, "600 K": 0.014, "900 K": 0.27}, "b": {"300 K": 3e-06, "600 K": 0.0072, "900 K": 0.11}, "c": {"300 K": 3.3e-06, "600 K": 0.0084, "900 K": 0.14}}, "undoped_carriers_of_each_sign_per_cm3": {"300 K": 39000000000000.0, "600 K": 1.3e+17, "900 K": 2.6e+18}, "fermi_level_below_the_valence_band_top_eV": {"300 K": [-0.07, -0.01, 0.08, 0.28], "600 K": [-0.22, -0.1, 0.04, 0.26], "900 K": [-0.3, -0.21, -0.02, 0.23]}, "conductivity_mass_in_electron_masses": {"300 K": [0.52, 0.53, 0.6, 0.99], "600 K": [0.64, 0.65, 0.69, 1.1], "900 K": [0.79, 0.79, 0.83, 1.1]}, "seebeck_mass_in_electron_masses": {"300 K": [0.94, 0.97, 1.0, 1.3], "600 K": [1.0, 1.0, 1.1, 1.3], "900 K": [1.2, 1.2, 1.2, 1.4]}, "highest_power_factor_over_relaxation_time_1e10_W_per_m_K2_s": {"300 K": 7.5, "600 K": 19, "900 K": 32}, "doping_at_that_power_factor_per_cm3": {"300 K": 8e+19, "600 K": 2e+20, "900 K": 6e+20}, "seebeck_coefficient_at_that_power_factor_microvolt_per_K": {"300 K": 143, "600 K": 146, "900 K": 141}, "gap_of_these_bands_eV": 0.69}, "structure": {"cell": {"a": 3.707, "b": 13.98, "c": 9.779}, "sites": [["Cu", "4c", 0, 0.4616, 0.25], ["In", "4c", 0, 0.74, 0.25], ["Zr", "4a", 0, 0, 0], ["S", "4c", 0, 0.0631, 0.25], ["S", "8f", 0, 0.3756, 0.0522]], "relaxed_in": "r²SCAN", "starting_structure": "a calculated one from the Alexandria database"}, "ground_state": {"method": "r²SCAN", "program": "dft", "energy_above_hull_meV_per_atom": 25, "magnetic_order": "none"}, "notes_on_the_results": {"notes": ["The undoped crystal's own electrons and holes change the coefficient by 10 μV/K or more up to 10¹⁸ per cm³ at 600 K and up to 10¹⁹ at 900 K, and the second set's often at heavier doping and lower temperature too. Those values hang on the gap, and on giving electrons and holes the same relaxation time. r²SCAN usually makes a gap too narrow. HSE06 gives these bands a gap of 1.14 eV.", "The bands have a gap of 0.69 eV, against a gap of 0.69 eV without spin–orbit coupling.", "Within 0.3 eV of their top, the valence bands have maxima at Γ (one valley), at the zone-boundary point k = (0, 1, 0) (one valley, 0.03 eV lower), at the zone-boundary point k = (0, 1, 0) (one valley, 0.25 eV lower) and at Γ (one valley, 0.27 eV lower). Here k is in the reciprocal axes of the conventional cell. Valleys with a barrier of under 15 meV between them count as one. Where two bands cross, the interpolation can make the crossing look like a valley.", "The sums count the calculated bands' states within 1.2 eV of the band edges, with BoltzTraP2's limit on the Fermi function's argument (fd._FD_XMAX) set to 60. For the second set, our script finds the mean squared velocity at each energy in bins of 0.005 meV, on up to eight randomly shifted k-meshes.", "BoltzTraP2 interpolated the bands from 902 k-points that symmetry leaves distinct, and misses further points near the edges by about 1 meV. The crystal's lattice planes lie up to 9.8 Å apart, so each k-point near a band edge was put on a line of 16 across the zone, at right angles to those planes. As a check, the sums were repeated with lines of half as many, and with a Fourier series that is smoother from one line to the next, each time with other random shifts. That changes the given tables of Seebeck coefficients and conductivities by 2% or less, with a coefficient's size taken as at least 86 μV/K and at most 500."]}, "run_times": {"this_property": ["r²SCAN+SOC single point with band energies, 3 runs (12 atoms, 96 k-points): from 20 s (bands at 42 k-points) to 38 s (bands at 147 k-points) on 16 vCPUs, summing to 88 s.", "r²SCAN+SOC single point with band energies, 3 runs (12 atoms, 96 k-points, bands at 218 k-points): 1.9 to 2.7 min each on 16 vCPUs (Intel Xeon), summing to 6.5 min.", "BoltzTraP2, band interpolation and Boltzmann transport, 3 runs (12 atoms, 11 bands): from 13 s to 18 s (both of those: 902 irreducible k-points) on 4 vCPUs (AMD EPYC), summing to 47 s.", "BoltzTraP2, band interpolation and search for valleys (12 atoms, 11 bands, 254 irreducible k-points): 2 s on 4 vCPUs (AMD EPYC).", "Together these used 2.2 vCPU-hours."]}}